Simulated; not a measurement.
{"formula": "YZrSi2", "space_group": "Amm2", "property": "electric field gradients and quadrupole couplings", "method": {"name": "r²SCAN", "program": "dft", "known_error": "In our tests on 74 crystals, 83 quadrupole couplings of various elements lay typically 10% from the measured ones, and within 25% four times in five, though small ones can be far off."}, "notes": ["The gradients are for atoms at rest. Vzz is the tensor's principal value of largest size. A coupling is the size of eQVzz/h, for the isotope's tabulated quadrupole moment Q (Stone, IAEA, INDC(NDS)-0833, 2021). A site's number counts its element's sites in the structure's order."], "caution": "Some of these results are doubtful; see the notes after them.", "values": {"sites": {"Y": {"Vzz_1e21_V_per_m2": -0.88, "asymmetry": 0.79}, "Zr": {"Vzz_1e21_V_per_m2": -1.38, "asymmetry": 0.85, "Vzz_axis": "along a", "isotope": "91Zr", "quadrupole_coupling_size_MHz": 5.86, "highest_NQR_line_MHz": 1.59}, "Si1": {"Vzz_1e21_V_per_m2": -2.07, "asymmetry": 0.5}, "Si2": {"Vzz_1e21_V_per_m2": -2.41, "asymmetry": 0.22}}}, "structure": {"cell": {"a": 3.807, "b": 3.994, "c": 10.281}, "sites": [["Y", "2a", 0, 0, 0], ["Zr", "2b", 0.5, 0, 0.2828], ["Si", "2a", 0, 0, 0.7243], ["Si", "2b", 0.5, 0, 0.5699]], "relaxed_in": "r²SCAN", "starting_structure": "a calculated one from the Open Quantum Materials Database"}, "ground_state": {"method": "r²SCAN", "program": "dft", "energy_above_hull_meV_per_atom": 67, "magnetic_order": "none"}, "notes_on_the_results": {"notes": ["At Y, Si1 and Si2, a coarser mesh of k-points may change the gradient by up to a quarter, or by 0.04 × 10²¹ V/m² where it is small.", "Where the asymmetry is near 1, Vzz's sign and axis say little."]}, "run_times": {"this_property": ["r²SCAN single point with electric field gradients, 2 runs (4 atoms): 11 s (5,040 k-points) and 21 s (12,936 k-points) on 16 vCPUs (AMD EPYC)."]}}